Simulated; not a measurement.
{"formula": "CsPb3Cl7", "space_group": "C2/m", "property": "orbital make-up of the electronic states", "method": {"name": "r²SCAN+rVV10, with Löwdin's projections of the states", "program": "our DFT code", "known_error": "In our tests on 61 crystals, our DFT code and VASP agreed within 0.05 eV on a centre and 1 point on a share nine times in ten, but another choice of orbitals often changes a share by 10 to 60% of itself, and typically moves a centre by 0.1 eV, or by 0.3 for an early metal's d and 0.7 for a metal's p."}, "notes": ["Our DFT code projects the states on free atoms' orbitals, made orthogonal by Löwdin's method, and our own script averages over energy, so counts and shares are approximate.", "A shell's centre is the mean energy of the middle 80% of its filled states, over all its element's atoms, and its marks are the means around their 10% and 90% points. Its count includes its share of the bonds, so a formally empty shell has one too.", "Energies are from the valence-band top, and states are counted down to −17 eV. A shell may have gaps between its marks, so its centre is a mean and needn't be a level. Weight in a distant band can pull a mark far out, and the centre too.", "The shares of the highest filled and the lowest empty state are means over any states that are degenerate with them. Those within 0.3 eV can differ, since a flatter band nearby can outweigh that state.", "The rest of the states lies in shells that aren't named, such as most elements' outer s, or in no orbital, as between the atoms. Most metals' empty p shells aren't projected on, so their neighbours' counts and shares take in part of that weight.", "The empty d shell of Cs isn't projected on, so the other atoms' shares take in part of that weight.", "These states are calculated without spin–orbit coupling, which would split Cs 5p and Pb 6p.", "The remaining notes are on the crystal's structure and ground state.", "Without spin–orbit coupling, the gap in r²SCAN+rVV10 of a halide of Tl or Pb is typically about 10% too narrow.", "With spin–orbit coupling a gap in r²SCAN+rVV10 is usually too narrow, so it needn't be nearer the real one than the gap without."], "structure": {"cell": {"a": 8.958, "b": 10.539, "c": 7.189, "beta": 104.72}, "sites": [["Cs", "2a", 0, 0, 0], ["Pb", "2b", 0, 0.5, 0], ["Pb", "4h", 0, 0.2705, 0.5], ["Cl", "2c", 0, 0, 0.5], ["Cl", "4i", 0.3496, 0, 0.3043], ["Cl", "8j", 0.185, 0.2981, 0.2206]], "relaxed_in": "r²SCAN+rVV10", "starting_structure": "a calculated one from the Alexandria database"}, "values": {"filled_shells": {"Cs 5p": {"electrons_per_atom": 6.0, "centre_eV": -6.48, "lower_mark_eV": -6.6, "upper_mark_eV": -6.1}, "Pb 6s": {"electrons_per_atom": 2.0, "centre_eV": -5.92, "lower_mark_eV": -7.5, "upper_mark_eV": -0.4}, "Pb 6p": {"electrons_per_atom": 1.2, "centre_eV": null, "lower_mark_eV": null, "upper_mark_eV": -1.7}, "Cl 3p": {"electrons_per_atom": 5.5, "centre_eV": -1.67, "lower_mark_eV": -3.3, "upper_mark_eV": -0.5}}, "shares_within_0.3_eV_of_the_valence_band_top_percent": {"Cl 3p": 78, "Pb 6s": 20, "Pb 6p": 1, "the rest": 1}, "shares_within_0.3_eV_of_the_conduction_band_bottom_percent": {"Pb 6p": 81, "Cl 3p": 6, "the rest": 13}, "shares_of_the_highest_filled_state_percent": {"Cl 3p": 77, "Pb 6s": 22, "Pb 6p": 1, "the rest": 1}, "shares_of_the_lowest_empty_state_percent": {"Pb 6p": 82, "Cl 3p": 4, "the rest": 14}}, "ground_state": {"method": "r²SCAN+rVV10", "program": "our DFT code", "energy_above_hull_meV_per_atom": 54, "magnetic_order": "none"}, "notes_on_the_results": {"notes": ["Part of Pb 6p lies far down, among the s bands, which pull its lower mark down to −14.1 eV, and can pull its centre too, which comes out at −4.32 eV, so neither is given as a value.", "The highest energy at which Cs 5p holds most of the states is −6.34 eV, with no empty range between that and the next filled states."]}, "run_times": {"this_property": ["Our DFT code, r²SCAN+rVV10 single point with density of states (11 atoms, 4×4×4 k-mesh, 648-point k-mesh for the density of states): 44 s on 16 vCPUs (Intel Xeon)."]}}